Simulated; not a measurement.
{"formula": "C20H22Cl2N2O6PdS2", "space_group": "P-1", "property": "electric field gradients and quadrupole couplings", "method": {"name": "r²SCAN+rVV10", "program": "dft", "known_error": "In our tests on 74 crystals, 83 quadrupole couplings of various elements lay typically 10% from the measured ones, and within 25% four times in five, though small ones can be far off."}, "notes": ["The gradients are for atoms at rest. Vzz is the tensor's principal value of largest size. A coupling is the size of eQVzz/h, for the isotope's tabulated quadrupole moment Q (Stone, IAEA, INDC(NDS)-0833, 2021). A site's number counts its element's sites in the structure's order.", "Our tests had no ²H, and no ¹⁴N in a molecule. Where water or a CH₃, NH₃ or NH₄ group turns, a measured coupling is an average, and can be far smaller."], "caution": "The crystal's structure or ground state is in some doubt; see the notes after the results.", "values": {"sites": {"N": {"Vzz_1e21_V_per_m2": -2.57, "asymmetry": 0.05, "isotope": "14N", "quadrupole_coupling_size_MHz": 1.27, "highest_NQR_line_MHz": 0.968}, "H1": {"Vzz_1e21_V_per_m2": 2.75, "asymmetry": 0.12, "isotope": "2H", "quadrupole_coupling_size_MHz": 0.19, "highest_NQR_line_MHz": 0.148}, "H2": {"Vzz_1e21_V_per_m2": 2.79, "asymmetry": 0.04, "isotope": "2H", "quadrupole_coupling_size_MHz": 0.193, "highest_NQR_line_MHz": 0.146}, "H3": {"Vzz_1e21_V_per_m2": 2.69, "asymmetry": 0.04, "isotope": "2H", "quadrupole_coupling_size_MHz": 0.186, "highest_NQR_line_MHz": 0.141}, "H4": {"Vzz_1e21_V_per_m2": 2.81, "asymmetry": 0.05, "isotope": "2H", "quadrupole_coupling_size_MHz": 0.194, "highest_NQR_line_MHz": 0.148}, "H5": {"Vzz_1e21_V_per_m2": 2.75, "asymmetry": 0.06, "isotope": "2H", "quadrupole_coupling_size_MHz": 0.19, "highest_NQR_line_MHz": 0.145}, "H6": {"Vzz_1e21_V_per_m2": 2.83, "asymmetry": 0.04, "isotope": "2H", "quadrupole_coupling_size_MHz": 0.196, "highest_NQR_line_MHz": 0.149}, "H7": {"Vzz_1e21_V_per_m2": 2.8, "asymmetry": 0.05, "isotope": "2H", "quadrupole_coupling_size_MHz": 0.194, "highest_NQR_line_MHz": 0.148}, "H8": {"Vzz_1e21_V_per_m2": 2.79, "asymmetry": 0.05, "isotope": "2H", "quadrupole_coupling_size_MHz": 0.193, "highest_NQR_line_MHz": 0.147}, "H9": {"Vzz_1e21_V_per_m2": 2.79, "asymmetry": 0.05, "isotope": "2H", "quadrupole_coupling_size_MHz": 0.193, "highest_NQR_line_MHz": 0.147}, "H10": {"Vzz_1e21_V_per_m2": 2.77, "asymmetry": 0.06, "isotope": "2H", "quadrupole_coupling_size_MHz": 0.191, "highest_NQR_line_MHz": 0.146}, "H11": {"Vzz_1e21_V_per_m2": 2.83, "asymmetry": 0.04, "isotope": "2H", "quadrupole_coupling_size_MHz": 0.195, "highest_NQR_line_MHz": 0.148}, "Pd": {"Vzz_1e21_V_per_m2": null}, "C1": {"Vzz_1e21_V_per_m2": 3.18, "asymmetry": 0.16}, "C2": {"Vzz_1e21_V_per_m2": 3.04, "asymmetry": 0.05}, "C3": {"Vzz_1e21_V_per_m2": 4.47, "asymmetry": 0.17}, "C4": {"Vzz_1e21_V_per_m2": 3.2, "asymmetry": 0.05}, "C5": {"Vzz_1e21_V_per_m2": 3.19, "asymmetry": 0.08}, "C6": {"Vzz_1e21_V_per_m2": 3.48, "asymmetry": 0.27}, "C7": {"Vzz_1e21_V_per_m2": 3.1, "asymmetry": 0.28}, "C8": {"Vzz_1e21_V_per_m2": -3.24, "asymmetry": 0.6}, "C9": {"Vzz_1e21_V_per_m2": 3.49, "asymmetry": 0.33}, "C10": {"Vzz_1e21_V_per_m2": 3.4, "asymmetry": 0.15}, "O1": {"Vzz_1e21_V_per_m2": -22.3, "asymmetry": 0.67, "isotope": "17O", "quadrupole_coupling_size_MHz": 13.8, "highest_NQR_line_MHz": 3.85}, "O2": {"Vzz_1e21_V_per_m2": -22.5, "asymmetry": 0.62, "isotope": "17O", "quadrupole_coupling_size_MHz": 13.9, "highest_NQR_line_MHz": 3.92}, "O3": {"Vzz_1e21_V_per_m2": -16.6, "asymmetry": 0.1, "isotope": "17O", "quadrupole_coupling_size_MHz": 10.3, "highest_NQR_line_MHz": 3.08}, "S": {"Vzz_1e21_V_per_m2": -19.2, "asymmetry": 0.12, "isotope": "33S", "quadrupole_coupling_size_MHz": 32.2, "highest_NQR_line_MHz": 16.2}, "Cl": {"Vzz_1e21_V_per_m2": 18.2, "asymmetry": 0.2, "Vzz_axis": "towards a neighbouring Pd", "isotope": "35Cl", "quadrupole_coupling_size_MHz": 35.9, "highest_NQR_line_MHz": 18.1}}}, "structure": {"cell": {"a": 7.11, "b": 7.35, "c": 11.273, "alpha": 96.18, "beta": 102.74, "gamma": 90.2}, "sites": [["N", "2i", 0.2575, 0.2835, 0.5258], ["H", "2i", 0.0258, 0.8857, 0.777], ["H", "2i", 0.0836, 0.5404, 0.3209], ["H", "2i", 0.1386, 0.3593, 0.7465], ["H", "2i", 0.1383, 0.5709, 0.6773], ["H", "2i", 0.1811, 0.8477, 0.2101], ["H", "2i", 0.1815, 0.9326, 0.533], ["H", "2i", 0.3342, 0.7354, 0.0208], ["H", "2i", 0.3515, 0.774, 0.8701], ["H", "2i", 0.3922, 0.5507, 0.9192], ["H", "2i", 0.4013, 0.631, 0.3247], ["H", "2i", 0.4035, 0.7153, 0.6468], ["Pd", "1a", 0, 0, 0], ["C", "2i", 0.048, 0.1824, 0.1641], ["C", "2i", 0.0655, 0.4867, 0.728], ["C", "2i", 0.254, 0.2222, 0.2125], ["C", "2i", 0.3111, 0.6753, 0.926], ["C", "2i", 0.3203, 0.8959, 0.2665], ["C", "2i", 0.3199, 0.9784, 0.59], ["C", "2i", 0.3776, 0.08, 0.2743], ["C", "2i", 0.3818, 0.1595, 0.5985], ["C", "2i", 0.4411, 0.7744, 0.3301], ["C", "2i", 0.4423, 0.8592, 0.6541], ["O", "2i", 0.0961, 0.2262, 0.4697], ["O", "2i", 0.3198, 0.4382, 0.5227], ["O", "2i", 0.3285, 0.3715, 0.2059], ["S", "2i", 0.0615, 0.6083, 0.8745], ["Cl", "2i", 0.2245, 0.158, 0.9251]], "relaxed_in": "r²SCAN+rVV10", "starting_structure": "a measured one from the Crystallography Open Database"}, "ground_state": {"method": "r²SCAN+rVV10", "program": "dft", "energy_above_hull_meV_per_atom": 374, "magnetic_order": "none"}, "notes_on_the_results": {"notes": ["In 10²¹ V/m², Vzz comes out as +5.41 (asymmetry 0.38) at Pd. That isn't given as a value, since it's what is left of large parts that cancel, on which our codes have disagreed.", "By Löwdin's projections, Cl's p orbital along the axis of Vzz holds 1.66 electrons, and the two across it 1.96 each on average. These counts move charge from anions to cations, so they compare only between sites with like neighbours, and to about 0.03 electron. In our tests such counts followed large changes of a gradient, but not always those of about 10%.", "The remaining notes are on the crystal's structure and ground state.", "In our tests on crystals of molecules, so narrow a gap in r²SCAN+rVV10 was typically 25 to 40% narrower than HSE06's."]}, "run_times": {"this_property": ["r²SCAN+rVV10 single point with electric field gradients (55 atoms, 72 k-points): 26 s on 16 vCPUs (AMD EPYC).", "r²SCAN+rVV10 single point (55 atoms, 72 k-points): 45 s on 16 vCPUs (AMD EPYC).", "Together these used 19 vCPU-minutes."]}}